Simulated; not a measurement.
{"formula": "MgTiRhPd", "space_group": "F-43m", "property": "relaxed structure and formation energy", "method": {"name": "r²SCAN", "program": "dft", "known_error": "On alloys and other crystals with few anions or none in our tests, it missed measured formation enthalpies by 0.05 eV per atom and volumes by 1.5% on average. Its competing phases and elements may have used any of our builds. Put on one zero, their energies agreed within 0.13 meV per atom in nine of ten, but about one magnetic run in fifty ended in another state."}, "notes": ["A learned potential took the relaxation's first steps, and DFT finished it. No distortion of lower symmetry was looked for, except any that an order of spins or orbitals brings, so the crystal may be unstable against one.", "The hull is built from a list of measured and predicted phases of these elements, in the same method. Most of those were relaxed by a learned potential and then loosely by DFT, which in a few left the potential's cell as it was.", "In our tests the cohesive energies of 22 transition metals missed by 0.4 eV per atom on average, and a compound carries its elements' errors in proportion.", "The states at the Fermi level are averaged over about 0.1 eV.", "Our list of phases has no other structure of this formula, so none was compared."], "caution": "Some of these results are doubtful; see the notes after them.", "values": {"formation_energy_eV_per_atom": -0.685, "energy_above_hull_meV_per_atom": 81, "cohesive_energy_eV_per_atom": 4.67, "band_gap_eV": 0.0, "states_at_fermi_level_per_eV_per_atom": 0.7, "unenhanced_sommerfeld_coefficient_mJ_per_K2_per_mol_of_atoms": 1.66, "density_g_per_cm3": 7.77, "volume_Å3_per_atom": 15.05, "magnetic_order": "none", "dimensions_of_bonding": 3, "is_polar": false, "nearest_neighbours_Å": {"Mg–Pd": 2.69, "Mg–Rh": 2.69, "Ti–Rh": 2.69}, "neighbours": {"Mg": "4 Rh at 2.69 Å, 4 Pd at 2.69 Å and 6 Ti at 3.11 Å", "Ti": "4 Rh at 2.69 Å, 4 Pd at 2.69 Å and 6 Mg at 3.11 Å", "Rh": "4 Mg at 2.69 Å, 4 Ti at 2.69 Å and 6 Pd at 3.11 Å", "Pd": "4 Mg at 2.69 Å, 4 Ti at 2.69 Å and 6 Rh at 3.11 Å"}, "lowest_mixture_of_other_formulas": [{"formula": "MgPd", "space_group": "Pm-3m", "share_of_atoms": 0.5, "formation_energy_eV_per_atom": -0.717, "structure_is_from": "the Materials Project"}, {"formula": "TiRh", "space_group": "Cmcm", "share_of_atoms": 0.5, "formation_energy_eV_per_atom": -0.814, "structure_is_by_analogy": true}], "energy_above_that_mixture_meV_per_atom": 81}, "structure": {"cell": {"a": 6.221}, "sites": [["Mg", "4a", 0, 0, 0], ["Ti", "4b", 0.5, 0.5, 0.5], ["Rh", "4c", 0.25, 0.25, 0.25], ["Pd", "4d", 0.75, 0.75, 0.75]], "relaxed_in": "r²SCAN", "before_relaxation": {"source": "a calculated one from the Alexandria database", "space_group": "F-43m", "cell": {"a": 6.267}, "sites": [["Mg", "4a", 0, 0, 0], ["Ti", "4b", 0.5, 0.5, 0.5], ["Rh", "4c", 0.25, 0.25, 0.25], ["Pd", "4d", 0.75, 0.75, 0.75]]}}, "notes_on_the_results": {"notes": ["In a separate calculation of its elastic constants at 0 K, a strain lowered the structure's energy, so it came out mechanically unstable. These values are for it undistorted.", "The formation energy is relative to hcp Mg, ω-Ti (lower in r²SCAN than its usual form), fcc Rh and fcc Pd (ferromagnetic in r²SCAN, unlike the real metal; the moments lower that metal by about 10 meV per Pd atom).", "No lower state came from starting with parallel or opposed spins."]}, "run_times": {"relaxation_and_ground_state": ["The learned potential PET-MAD, first guess at the structure, which DFT may not use (4 atoms): 12 s on 4 vCPUs (Intel Xeon).", "r²SCAN single point, 12 runs: from 5 s (4 atoms, 8×8×8 k-mesh, light settings) to 21 s (8 atoms, 256 k-points, spin-polarised, light settings) on 4 vCPUs (AMD EPYC), summing to 2.1 min.", "r²SCAN relaxation, 2 runs (4 atoms, 4 steps): 9 s (9×9×9 k-mesh) and 18 s (15×15×15 k-mesh) on 4 vCPUs (AMD EPYC).", "r²SCAN single point with band energies (4 atoms, 9×9×9 k-mesh, bands at 132 k-points): 12 s on 4 vCPUs (AMD EPYC).", "Together these used 12 vCPU-minutes."]}}